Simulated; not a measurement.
{"material": "amorphous Si₅₃H₂₆N₁₁C₁₀ at 2.254 g/cm³", "nominal_atomic_percent": {"C": 10.0, "H": 26.0, "N": 11.0, "Si": 53.0}, "how_its_cells_were_made": "Learned potentials (NEPs) cooled 6 melts of about 120 atoms (starting temperature 3100 to 3600 K) at 6.7 to 31 K/ps, at the stated density. Of several coolings of each, the amorphous one of lowest energy was annealed by the learned potential PET-MAD. The amorphous ones were 5 from NEP89 and 1 from the NEP fitted to PBEsol. VASP, in r²SCAN+rVV10 without spin, then relaxed each glass's atoms at 0 K. Springs hindered gas molecules from forming while it was hot. The density is an input. So fast a quench leaves far more dangling bonds than a real film has, and the composition may really crystallise or unmix.", "caution": "Some of these results are doubtful; see the notes after them.", "cell": "Number 5 of 6. One cell's values scatter about the glass's.", "atoms_in_the_cell": {"C": 12, "H": 31, "N": 13, "Si": 63}, "structure": {"method": "A learned potential's quench, last relaxed in r²SCAN+rVV10 by our DFT code.", "cubic_cell_side_angstrom": 11.615, "positions_angstrom": {"C": [[7.43, 8.14, 1.93], [5.68, 7.23, 10.76], [6.21, 7.52, 2.6], [5.52, 5.8, 10.18], [7.69, 4.93, 0.33], [3.89, 8.45, 7.79], [4.82, 5.19, 7.15], [3.33, 7.34, 8.68], [10.62, 8.29, 11.55], [8.06, 6.74, 7.95], [4.99, 6.27, 6.04], [8.43, 6.48, 9.39]], "H": [[7.24, 5.62, 1.03], [6.61, 7.34, 11.33], [4.86, 8.8, 8.15], [7.11, 7.29, 7.88], [11.26, 8.09, 0.79], [7.36, 3.92, 0.6], [8.04, 8.69, 2.65], [7.16, 8.86, 1.15], [10.29, 9.33, 11.59], [8.45, 7.42, 9.94], [9.72, 7.67, 0.0], [9.94, 6.32, 1.37], [7.91, 6.16, 5.05], [6.52, 6.82, 3.38], [4.9, 5.81, 5.05], [0.82, 8.49, 3.56], [8.08, 7.39, 1.48], [8.77, 4.95, 0.46], [10.67, 8.18, 8.77], [5.99, 4.86, 2.74], [4.88, 7.52, 11.44], [5.65, 6.91, 1.87], [5.74, 7.98, 9.97], [8.82, 7.35, 7.44], [7.94, 5.82, 7.38], [1.64, 10.65, 8.01], [6.02, 6.63, 6.08], [5.83, 4.84, 7.39], [9.45, 6.05, 9.45], [3.22, 9.32, 7.79], [1.81, 5.16, 7.69]], "N": [[2.39, 7.69, 5.4], [5.47, 10.27, 2.52], [1.39, 8.98, 9.95], [5.0, 8.94, 5.03], [0.94, 6.59, 9.75], [2.67, 7.43, 0.34], [3.92, 4.89, 1.04], [4.88, 3.06, 10.24], [1.93, 6.26, 2.87], [7.53, 3.75, 9.31], [3.4, 8.47, 2.85], [1.24, 5.03, 0.45], [3.01, 4.95, 9.95]], "Si": [[9.99, 0.65, 11.61], [11.04, 5.72, 5.72], [1.45, 3.29, 3.41], [5.81, 1.97, 1.83], [9.58, 3.52, 6.45], [1.11, 3.4, 1.12], [1.29, 4.95, 10.35], [0.55, 5.35, 3.58], [8.46, 0.33, 1.78], [5.88, 10.35, 5.62], [10.57, 2.83, 0.52], [4.08, 11.38, 9.37], [10.86, 1.56, 5.96], [4.37, 4.57, 10.99], [6.39, 2.47, 9.55], [0.82, 7.65, 6.3], [1.31, 10.61, 1.51], [4.69, 10.45, 0.95], [11.1, 3.45, 9.85], [10.99, 11.4, 8.44], [11.2, 9.65, 6.56], [3.63, 3.38, 4.19], [2.12, 7.76, 3.7], [11.18, 2.02, 3.65], [7.84, 10.19, 6.84], [7.96, 10.22, 9.29], [2.39, 7.64, 10.26], [9.27, 9.04, 5.34], [3.66, 1.09, 3.92], [11.52, 8.08, 9.96], [9.61, 3.49, 2.57], [2.2, 1.79, 11.55], [0.25, 1.96, 8.14], [5.03, 8.79, 3.3], [4.03, 7.87, 6.02], [11.51, 11.34, 3.21], [5.94, 10.72, 10.6], [0.64, 0.12, 11.19], [3.54, 2.01, 9.71], [9.29, 10.76, 3.71], [2.46, 2.35, 7.61], [8.82, 0.42, 5.7], [0.69, 11.3, 5.41], [9.05, 3.1, 8.74], [7.29, 5.23, 10.17], [4.22, 5.77, 8.84], [7.72, 2.26, 3.1], [7.58, 2.41, 5.51], [10.07, 5.8, 2.75], [4.62, 11.55, 7.09], [2.92, 8.92, 1.25], [4.82, 4.06, 2.31], [4.09, 3.57, 6.52], [3.14, 0.51, 1.64], [5.7, 0.06, 3.55], [2.7, 0.57, 6.01], [1.68, 6.6, 8.07], [1.77, 10.61, 9.51], [6.86, 1.02, 11.56], [2.48, 5.93, 1.25], [9.02, 0.7, 9.43], [9.22, 6.77, 4.69], [5.79, 1.99, 7.12]]}}, "density": {"method": "It's an input.", "g_per_cm3": 2.25}, "pressure": {"method": "The static pressure at that density, in r²SCAN+rVV10 by our DFT code.", "known_error": "It was within 1.5 GPa of VASP's in 19 films. It depends on the quench, and isn't a prediction of a deposited film's stress.", "gpa": 1.9}, "thermal_conductivity": {"method": "Calculated by the harmonic theory of Allen and Feldman, in r²SCAN+rVV10 without spin, by our plane-wave PAW DFT code. That relaxed the cell's atoms again at its volume, to 0.003 eV/Å, and found its force constants by perturbation theory, at 500 eV and the k-point (¼, ¼, ¼). They were interpolated to 4×4×4 wavevectors. The long-ranged forces of the Born charges are left out in this cell, where the filled and empty levels at that k-point, which may be a defect's, lie within 0.5 eV, and the levels there are smeared by 0.05 eV. A mode's diffusivity sums its couplings to the others by the heat flux, and we gave that sum's delta function a Gaussian's standard deviation of 1.2 meV, which is four spacings of the lower half of the modes. The modes have Bose–Einstein statistics, and the structure is frozen at every temperature. Anharmonicity, the long free paths of sound waves, any electrons' heat and a film's interfaces are left out.", "known_error": "It failed its check, and can read far too low. For 17 films of silicon nitride, silicon and carbon at room temperature, it gave a median 0.7 of the measured value, and 0.4 to 1.0 for eight in ten. It told them apart no better than one constant does. Hydrogenated silicon came out at a third of the measured value, and a bulk diamond-like carbon at under a tenth. Three carbon films read 0.8 to 1.5 at room temperature, and 0.4 to 0.9 at 100 K.", "cautions": ["Some of these results are doubtful; see the notes after them."], "at_300_k_w_per_m_k": 0.602, "along_x_y_and_z_at_300_k_w_per_m_k": [0.516, 0.536, 0.754], "by_temperature_w_per_m_k": {"100 K": 0.354, "150 K": 0.466, "200 K": 0.533, "250 K": 0.575, "300 K": 0.602, "400 K": 0.634, "500 K": 0.65, "600 K": 0.66}, "notes_on_the_results": {"cautions": ["In this cell, halving or doubling the Gaussian changes the value at 100 K by 11%."]}}, "notes_on_the_results": {"caution": ["Some or all of this glass's cells have partly unmixed, into domains about as wide as a cell. So the values can depend on the cell's size, and needn't be a uniform glass's."]}, "run_times": ["r²SCAN+rVV10 relaxation, perturbation theory and Allen–Feldman sums in our DFT code (119 atoms): 686 s on 16 vCPUs (AMD EPYC)."]}